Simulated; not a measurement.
{"formula": "CoFeBrCl4", "space_group": "C2/m", "property": "band gap", "method": {"name": "HSE06, without phonons or spin–orbit coupling", "program": "dft", "known_error": "In our tests on 44 magnetic insulators of 3d metals, HSE06 missed the measured gap, mostly an edge of absorption, by 0.7 eV on average, and was usually too wide."}, "notes": ["Whether the gap is direct is judged in the zone of the magnetic cell, which is twice as large as the crystal's primitive cell and folds its bands.", "The remaining notes are on the crystal's structure and ground state.", "r²SCAN+U+rVV10 can choose the wrong magnetic order, or give one to a crystal that really has none."], "caution": "The crystal's structure or ground state is in some doubt; see the notes after the results.", "structure": {"cell": {"a": 11.778, "b": 7.321, "c": 10.967, "beta": 122.14}, "sites": [["Co", "4i", 0.0825, 0, 0.1948], ["Fe", "4i", 0.3583, 0, 0.6264], ["Br", "4i", 0.161, 0, 0.0328], ["Cl", "4i", 0.1832, 0, 0.6386], ["Cl", "4i", 0.3104, 0, 0.3993], ["Cl", "8j", 0.0085, 0.2587, 0.266]], "relaxed_in": "r²SCAN+U+rVV10 (U = 2.3 eV on Co and 2.5 eV on Fe)", "starting_structure": "a calculated one from the Alexandria database"}, "values": {"band_gap_eV": 2.3, "gap_type": "indirect", "least_direct_gap_eV": 2.34, "sizes_of_the_largest_moments_within_atomic_spheres_μB": {"Fe": 3.87, "Co": 2.62, "Cl": 0.2}}, "ground_state": {"method": "r²SCAN+U+rVV10", "program": "dft", "energy_above_hull_meV_per_atom": 109, "band_gap_eV": 1.64, "magnetic_order": "antiferromagnetic"}, "notes_on_the_results": {"notes": ["The remaining notes are on the crystal's structure and ground state.", "Started from a learned potential's guess instead, DFT relaxes the crystal into another form, with space group C2/m and 26.91 Å³ per atom, which is 20 meV per atom lower, and which the energy above the hull doesn't count."]}, "run_times": {"this_property": ["HSE06 single point with band energies (28 atoms, 12 k-points, bands at 4 k-points, spin-polarised): 84 s on 32 vCPUs (Intel Xeon)."]}}